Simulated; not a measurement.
{"what": "Modifying a surface, as before an etch: added HCl, on 4H-SiC(0001), with one H on each top Si atom", "coverage": "4 HCl molecules in the cell, which is 4.1 per nm², or 1/3 for each (1×1) cell of the unreconstructed face", "series": "The coverage changes, through 1, 2, 3, 4 and 6 in the cell.", "method": "Plane-wave PAW DFT in our DFT code, with a smooth cutoff centred on 570 eV, a Γ-centred 3×3 mesh, a dipole correction, and Gaussian smearing of 0.02 eV, extrapolated to zero. Slabs and gases were relaxed in r²SCAN+rVV10. RPBE, rev-vdW-DF2 and HSE06 are single points on the r²SCAN+rVV10 structures and lattice, and of those only rev-vdW-DF2 has dispersion. The cell keeps the untreated lattice, so a modified layer can be strained. Energies have no zero-point, thermal or spin–orbit terms, and none is a barrier. Each slab's energy had a search for lower electronic states, spin-polarised ones included (a lighter one in HSE06). Each gas is the lowest of a few shapes, in each functional's own lowest spin, which needn't be the measured ground state.", "starting_surface": "C₄₈H₂₄Si₄₈, over 98.3 Å². The slab was cut from the bulk crystal, with 4 bilayers and an H-capped back. The lowest bilayer and its H are held. It ends on a hexagonally stacked bilayer, which is one of this polytype's two sorts of terrace.", "search": "Basin hopping with short anneals, on the learned potentials PET-MAD-XS and PET-MAD-S (1.6), which have no spin, tried 11,719 structures, with the added atoms on the surface, in its bonds and beneath it. From the lowest, 200 more were tried on another learned potential. The lowest structures at a neighbouring coverage (after a further search) and with other added elements were also tried here, first on a learned potential. The structure shown was missed by this coverage's own search, and found by a further search from a neighbouring coverage's lowest. The surface's own atoms could move, but none was added or lost. A structure didn't count if a molecule had come off (but for a hydride that hydrogen bonds hold), if two like added atoms had bonded, if one lay among the held atoms, or if it stood over 6 Å above the starting top. DFT calculated 24 of them and relaxed 24, with PET-MAD-S choosing the optimiser's steps. The lowest in this cell needn't be the real surface's form, nor one that it can reach.", "known_errors": "This kind's check against measurements passed for structures, and missed for energies and levels. In r²SCAN+rVV10, 25 bond lengths of adatoms on metals, Si and Ge were off by a mean 1.3% (0.03 Å), and the commonest site was right in all 30 layers, though for I on Ni(100) the lowest structure was a rebuilt one, and not the measured overlayer. It overbound H, O, Cl and I on metals by a mean 12% of the bond to the free atom (0.41 eV in 14 cases, against a mark of 8%), and by 28% in the four with a halogen. On those 14, rev-vdW-DF2 erred by 12% and RPBE by 5%. They take the lowest calculated coverage, which can be below the measured one. In r²SCAN+rVV10, eight changes of a work function, ionisation energy or electron affinity were off by a mean 38% (0.51 eV, against a mark of 25%), and 11 of 12 measured signs were right. The largest error was 87% (2.6 eV), for O on diamond, where the search found a rebuilt layer that the real surface needn't have. No binding energy was checked on a semiconductor. Against nine measured enthalpies of reactions among main-group gases, the bare electronic energies were off by a mean 2% (0.16 eV) in r²SCAN+rVV10, 8% in RPBE, 5% in rev-vdW-DF2 and 2% in HSE06. Against four of tungsten's fluorides, which also lack spin–orbit coupling, r²SCAN+rVV10 overbound by a mean 7% (0.9 eV). Removal energies haven't been checked against measurements, and aren't etch rates. They can jump by several eV between coverages, with how well the hole heals. Of about 1,600 whose remaining atoms another calculation also reached, a fifth were over 10% lower with the rest in its lowest known form. RPBE's removal energies can be far below the others'. In one test each on Si, TiN and HfO₂, relaxing the slabs in RPBE at its own volume raised them by 1, 5 and 19% (up to 0.65 eV), which closed under a fifth of that difference. A second search, twice as hard and from another seed, ended over 0.05 eV a cell above or below the first in 3 of 78 plain overlayers, and in 33 of 76 rebuilt layers. Those 33 differed by a median 3% of the mean reaction energy (0.04 eV), and four by over 10%. On the same structures and one k-point, VASP differed from our DFT code by a mean 0.7% in both 173 reaction energies (0.01 eV) and 100 removal energies (0.03 eV). Lower structures can still have been missed. A rebuilt layer's shift of levels depends on the structure that its search ended in, which all the methods share. In 76 such layers a second search moved it by a mean 22% (0.24 eV) in r²SCAN+rVV10, and by up to 2 eV, with a change of sign. It moved 78 plain overlayers' shifts by a mean 4%, and seven of those by 0.05 to 0.5 eV.", "lowest_structure_in_r²SCAN+rVV10": "Back bonds broken in the cell: 5. Added atoms that lie beneath a neighbour: 0. Atoms other than H, N, O, S and halogens that lie over 1.2 Å from the starting places that they best match: 1 C (up to 4.3 Å; 1 lifted by over 1.5 Å, and at most 2.6) and 1 Si (up to 3.2 Å; 1 lifted by over 1.5 Å, and at most 2.9). Still whole: 0 of the 4 HCl. New bonds among the surface's own atoms: 1 C–Si.", "reaction_energies_eV (negative is downhill)": [{"reaction": "HCl(g) → HCl(surface, split or whole)", "mean_from_the_starting_surface": {"r²SCAN+rVV10": -0.68, "RPBE": -0.22, "rev-vdW-DF2": -0.59, "HSE06": -0.45}, "methods_on_its_sign": "they agree", "mean_from_3_to_4_in_the_cell": {"r²SCAN+rVV10": -0.82, "RPBE": -0.39, "rev-vdW-DF2": -0.69, "HSE06": -0.6}}], "taking_off_an_atom": {"about": "The energy to take one atom of the surface into the gas, alone or with ligands from within 5 Å. PET-MAD-S ranked up to 12 unlike atoms that have enough within that reach, mostly with only their own and the nearest others, and DFT relaxed what the easiest of those left behind. That had no further search, so each value is an upper bound on its reaction's energy in this cell. A lone atom was taken from a modified site. Bonds and moves are net changes, since a like atom can drop into the hole. Only these products were tried.", "from_this_surface": [{"leaves_as": "SiHCl₂(g)", "its_unpaired_electrons_in_r²SCAN+rVV10": 1, "energy_eV": {"r²SCAN+rVV10": 3.92, "RPBE": 3.07, "rev-vdW-DF2": 3.97, "HSE06": 3.6}, "methods_on_the_sign": "they agree", "bonds_cut": {"C–Si": 1}, "its_ligands": "It had 3 of its 3 ligands already.", "atoms_tried": 6, "largest_move_of_the_rest_Å": 0.54}], "from_the_starting_surface": [{"leaves_as": "SiH(g)", "its_unpaired_electrons_in_r²SCAN+rVV10": 1, "energy_eV": {"r²SCAN+rVV10": 8.94, "RPBE": 7.86, "rev-vdW-DF2": 8.6, "HSE06": 8.72}, "methods_on_the_sign": "they agree", "bonds_cut": {"C–Si": 3, "Si–H": 2}, "net_bonds_gained_by_the_rest": {"C–H": 1}, "its_ligands": "It had 1 of its 1 ligand, but by the net change it left 1 of those behind, and took 1 from other atoms.", "atoms_tried": 1, "largest_move_of_the_rest_Å": 1.93}]}, "the_modified_layer": {"about": "All in r²SCAN+rVV10, as means over each group. For the surface's own atoms, two numbers are the values before and after the modification. Bonds are judged by distance. A back bond joins two of the starting surface's atoms, other than H and terminal groups, and counts as broken once it's 25% longer or another atom has gone into it. ICOHP (more negative for a stronger covalent bond, and not a bond energy) and the bond order ICOBI come from our DFT code's own, still provisional projection, and compare only between bonds of the same elements. Bader's charges are left out where their basins are in doubt. Löwdin's depend on the projection, and show only trends. The starting surface already has atoms like the added ones, so which count as added, here and in the structure, goes only by matching their places, and differs from the net change. That also counts any contact that has only slipped across our limit for a bond, with hardly a move.", "added_atoms": [{"atoms": "4 Cl, bonded to 1 Si", "height_over_those_Å": 1.63, "Bader_charge_e": -0.78, "Löwdin_charge_e": -0.24, "Cl–Si": {"length_Å": 2.061, "ICOHP_eV": -7.39, "ICOBI": 0.88}}, {"atoms": "2 H, bonded to 1 Si", "height_over_those_Å": 1.36, "Bader_charge_e": -0.7, "Löwdin_charge_e": -0.12, "H–Si": {"length_Å": 1.486, "ICOHP_eV": -6.17, "ICOBI": 0.86}}, {"atoms": "2 H, bonded to 1 C", "height_over_those_Å": 0.39, "Bader_charge_e": 0.04, "Löwdin_charge_e": 0.21, "H–C": {"length_Å": 1.092, "ICOHP_eV": -8.55, "ICOBI": 0.9}}], "net_change_in_the_count_of_H_atoms, by_their_bonds_to_atoms_other_than_H": {"H on C": 4}, "lowest_and_highest_added_atom_over_the_starting_top_Å": [-2.58, 2.75], "mean_distance_to_the_nearest_like_added_atom_Å": {"H": 3.2, "Cl": 3.87}, "the_surface's_atoms": [{"atoms": "1 C, bonded to 1 H of the added atoms", "rise_Å": -0.02, "Bader_charge_e": [-2.89, -2.2], "change_of_Löwdin_charge_e": 0.07, "back_bonds_an_atom": {"before": 4.0, "kept": 3.0, "broken": 1.0}, "kept_back_bonds": {"to": "Si", "length_Å": [1.883, 1.872], "ICOHP_eV": [-7.08, -7.3], "ICOBI": [0.839, 0.847]}}, {"atoms": "1 lifted C, bonded to 1 H of the added atoms", "rise_Å": 2.56, "Bader_charge_e": [-2.89, -1.52], "change_of_Löwdin_charge_e": 0.13, "back_bonds_an_atom": {"before": 4.0, "kept": 1.0, "broken": 3.0, "new": {"Si": 1.0}}, "kept_back_bonds": {"to": "Si", "length_Å": [1.879, 1.863], "ICOHP_eV": [-7.02, -7.03], "ICOBI": [0.842, 0.871]}}, {"atoms": "2 Si, bonded to 1 Cl of the added atoms", "rise_Å": -0.01, "Bader_charge_e": [2.87, 2.94], "change_of_Löwdin_charge_e": 0.17, "back_bonds_an_atom": {"before": 3.0, "kept": 3.0}, "kept_back_bonds": {"to": "C", "length_Å": [1.879, 1.863], "ICOHP_eV": [-7.02, -7.25], "ICOBI": [0.842, 0.829]}}, {"atoms": "1 lifted Si, bonded to 2 Cl of the added atoms", "rise_Å": 2.85, "Bader_charge_e": [2.87, 2.93], "change_of_Löwdin_charge_e": 0.09, "back_bonds_an_atom": {"before": 3.0, "kept": 1.0, "broken": 2.0}, "kept_back_bonds": {"to": "C", "length_Å": [1.879, 1.863], "ICOHP_eV": [-7.02, -7.03], "ICOBI": [0.842, 0.871]}}, {"atoms": "2 Si, bonded to 1 H of the added atoms", "rise_Å": 0.14, "Bader_charge_e": [2.88, 2.85], "change_of_Löwdin_charge_e": -0.14, "back_bonds_an_atom": {"before": 3.5, "kept": 2.5, "broken": 1.0}, "kept_back_bonds": {"to": "C", "length_Å": [1.883, 1.875], "ICOHP_eV": [-7.09, -7.01], "ICOBI": [0.832, 0.848]}}], "broken_back_bonds_in_the_cell": 5}, "levels_eV": {"about": "The edges are the highest filled and lowest empty levels on the mesh, from the vacuum over the top face. The whole slab's are often states of its untreated back, so the upper half's take only levels with a third or more of their weight above about the starting slab's middle, and can jump by 1 eV or more as a level crosses that share. They are a thin slab's, which may be surface states, and aren't the bulk's ionisation energy or electron affinity.", "edges": {"r²SCAN+rVV10": {"before": {"whole_slab": [-6.13, -3.29], "upper_half": [-6.39, -3.29]}, "after": {"whole_slab": [-6.6, -3.84], "upper_half": [-6.85, -3.84]}}, "HSE06": {"before": {"whole_slab": [-6.5, -3.08], "upper_half": [-6.76, -3.08]}, "after": {"whole_slab": [-7.03, -3.68], "upper_half": [-7.29, -3.68]}}}, "rise_of_the_vacuum_level_over_the_held_atoms'_potential": {"r²SCAN+rVV10": 0.47, "RPBE": 0.46, "rev-vdW-DF2": 0.45, "HSE06": 0.53}}, "other_structures": {"others_that_r²SCAN+rVV10_relaxed_to_within_0.01_to_0.2_eV_a_cell": 3, "some_with_other_sites_or_bonds (which needn't be the next lowest)": [{"r²SCAN+rVV10_energy_above_this_one_eV_a_cell": 0.31, "added_atoms": "4 Cl bonded to 1 Si; 2 H bonded to 1 C; 2 H bonded to 1 Si. Broken bonds of the surface's own: 4."}, {"r²SCAN+rVV10_energy_above_this_one_eV_a_cell": 0.42, "added_atoms": "4 Cl bonded to 1 Si; 3 H bonded to 1 Si; 1 H bonded to 1 C. Broken bonds of the surface's own: 4."}]}, "structure": {"about": "Relaxed in r²SCAN+rVV10, in Cartesian Å, and without its 60 deepest atoms.", "cell": [[10.652, 0.0, 0.0], [-5.326, 9.225, 0.0], [0.0, 0.0, 30.0]], "added": ["Cl 6.44 3.15 15.51", "Cl -0.95 3.56 15.11", "H 8.87 1.02 13.59", "Cl 2.58 4.61 13.34", "Cl -2.62 7.66 13.33", "H 0.60 7.23 12.85", "H 7.66 3.82 11.04", "H -0.90 4.62 10.18"], "others": ["Si 7.94 3.19 14.12", "H 7.13 1.01 13.55", "H 7.69 4.37 13.26", "C 8.01 1.57 13.21", "H 0.59 2.01 12.84", "H 5.31 6.15 12.77", "H 2.83 7.70 12.75", "H 2.82 1.54 12.75", "H 5.32 3.05 12.75", "H 5.28 9.05 12.74", "H 5.26 0.17 12.74", "H -0.67 5.43 12.12", "H -0.70 3.79 12.08", "Si 0.15 6.52 11.62", "Si 0.16 2.70 11.59", "Si 8.01 1.51 11.32", "Si 5.33 6.14 11.28", "Si 2.72 1.55 11.27", "Si 2.71 7.69 11.27", "Si 2.64 4.61 11.27", "Si 5.33 3.08 11.26", "Si 5.32 9.15 11.26", "Si 5.32 0.07 11.26", "Si -2.65 7.73 11.26", "H -2.97 5.43 11.07", "C 1.76 6.15 10.69", "C 1.77 3.08 10.69", "C 1.78 9.21 10.68", "C 1.78 0.03 10.67", "C 4.43 4.61 10.67", "C -0.89 7.75 10.67", "C 9.76 1.47 10.67", "C -3.56 6.24 10.65", "C 7.09 2.98 10.64", "C 4.45 7.65 10.61", "C 4.45 1.57 10.60", "Si 1.76 6.15 8.79", "Si 1.76 3.08 8.79", "Si 9.77 1.53 8.78", "Si -0.88 7.69 8.78", "Si 1.78 9.22 8.78", "Si 4.44 4.61 8.77", "Si 1.78 0.01 8.77", "Si -3.55 6.16 8.76", "Si 7.11 3.06 8.76", "Si 4.44 7.68 8.74", "Si 4.44 1.55 8.74", "Si -0.89 4.61 8.70", "C 2.65 4.61 8.15", "C 2.66 7.68 8.14", "C -2.66 7.69 8.13", "C 7.98 4.61 8.13", "C 0.00 3.07 8.13", "C 0.00 6.16 8.13", "C 2.66 1.55 8.13", "C 8.00 1.53 8.13", "C 5.33 0.00 8.13", "C -5.32 9.22 8.13", "C 5.33 6.14 8.12", "C 5.33 3.08 8.12"]}, "run_times": ["r²SCAN+rVV10 relaxation of the starting surface in our DFT code, with other functionals' single points (120 atoms): 1,669 s on 16 vCPUs (Intel Xeon).", "r²SCAN+rVV10 relaxations of a gas in our DFT code, with other functionals' single points, 3 runs (2 to 4 atoms): 291 to 682 s each on 8 vCPUs (AMD EPYC).", "relaxations with the treatment undone, on the learned potential PET-MAD-S (1.6): 22 s on 16 vCPUs (Intel Xeon Platinum 8488C).", "r²SCAN+rVV10 relaxations of the surfaces that products leave behind, in our DFT code, with other functionals' single points, 3 runs (118 to 124 atoms): 731 to 1,435 s each on 16 vCPUs (AMD EPYC, Intel Xeon, Intel Xeon Platinum 8488C).", "HSE06 single points in our DFT code, from r²SCAN+rVV10's states (120 atoms): 1,717 s on 32 vCPUs (Intel Xeon).", "HSE06 single points in our DFT code, from r²SCAN+rVV10's states, 2 runs (118 to 128 atoms): 40 to 61 s each on one H100.", "basin hopping on the learned potentials PET-MAD-XS and PET-MAD-S (1.6), 5 runs (128 atoms): 2,493 to 4,364 s each on 16 vCPUs (AMD EPYC).", "random changes to structures, with no calculation: 9 s on 4 vCPUs (AMD EPYC).", "relaxations with a learned potential, and not DFT, 4 runs (128 atoms): 1 to 33 s each on one shared H100.", "r²SCAN+rVV10 relaxations of a coverage's candidates in our DFT code, with other functionals' single points, 2 runs (128 atoms): 1,562 to 6,187 s each on 16 vCPUs (Intel Xeon, Intel Xeon Platinum 8488C).", "a look for atoms to remove, on the learned potential PET-MAD-S (1.6): 120 s on 16 vCPUs (AMD EPYC)."]}